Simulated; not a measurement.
{"formula": "SrZrO3", "space_group": "Cmcm", "property": "surface energy and band edges", "of": {"face": "(0 1 0)", "terminations": ["O, with Zr2O2 at 0.32 Å beneath it as cut", "Sr2O2, with O at 1.75 Å beneath it as cut"]}, "method": {"name": "r²SCAN on a slab, with HSE06 for the band edges that are marked so", "program": "dft", "known_error": "In our tests on ten faces, ionisation energies were on average 0.4 eV off in HSE06 and 0.8 in r²SCAN, and up to 1.1 and 1.7 too low (MgO), and seven faces' affinities 0.3 and 0.4 eV off on average, and up to 0.9 and 1.2; the surface energy is untested."}, "notes": ["The band edges are the crystal's own, and leave out the face's states in the gap, which either side may hold.", "The cut breaks 17.8 Sr–O (2.51 to 3.13 Å) and 5.9 Zr–O (2.09 Å) bonds per nm², for the two new faces together.", "The slab's two sides differ, so its energy and stress are their means, and any pair of numbers is in the order of the terminations.", "The slab is bare and stoichiometric. A learned potential (PET-OMat) chose its cut and starting positions, from which r²SCAN relaxed it, with its middle held. A reconstruction may have been missed.", "The remaining notes are on the crystal's structure and ground state.", "A real form can lie above another if it is made at high pressure or temperature. DFT can also misrank two forms, as r²SCAN puts rutile above anatase, and hcp Co above bcc.", "The gap in r²SCAN is typically 20 to 30% too narrow, by our tests."], "caution": "Some of these results are doubtful; see the notes after them.", "structure": {"cell": {"a": 8.176, "b": 8.267, "c": 8.24}, "sites": [["Sr", "4c", 0, 0.0063, 0.25], ["Sr", "4c", 0, 0.5116, 0.25], ["Zr", "8d", 0.25, 0.25, 0], ["O", "8e", 0.2088, 0, 0], ["O", "8f", 0, 0.2882, 0.0443], ["O", "8g", 0.2036, 0.7453, 0.25]], "relaxed_in": "r²SCAN", "starting_structure": "a calculated one from the Materials Project", "slab": {"atoms": 100, "thickness_A": 20.7, "surface_cell": {"a": 8.18, "b": 8.24, "gamma": 90.0}}}, "values": {"mean_surface_energy_J_per_m2": 1.26, "ionisation_energy_eV": [5.89, 4.41], "electron_affinity_eV": [1.8, 0.31], "ionisation_energy_hse06_eV": [6.5, 5.06], "electron_affinity_hse06_eV": [1.41, -0.03], "filled_surface_states_above_valence_top_eV": 0.73, "empty_surface_states_below_conduction_bottom_eV": 0.39, "mean_tensile_surface_stress_averaged_over_directions_N_per_m": 1.6, "outer_atoms_move_out_from_slab_middle_A": [{"O": 0.09}, {"Sr": -0.17, "O": 0.01}]}, "ground_state": {"method": "r²SCAN", "program": "dft", "energy_above_hull_meV_per_atom": 7, "magnetic_order": "none"}, "notes_on_the_results": {"notes": ["The lowest of the face's empty states lies only 0.70 eV under the lower of the two vacuum levels. If it's on that side, it may reach well outside the face.", "The remaining notes are on the crystal's structure and ground state.", "The crystal lies 7 meV per atom above another structure of this formula, a measured one (COD 1528398) in space group Pnma."]}, "run_times": {"this_property": ["The learned potential PET-OMat, first guess at the structure, which DFT may not use (20 atoms): 8 s on 4 vCPUs (AMD EPYC).", "The learned potential PET-OMat, screening and relaxations of candidate slabs, 3 runs (at most 128 atoms): from 2.4 min (1 face) to 11 min (12 faces) on 16 vCPUs (AMD EPYC), summing to 16 min.", "r²SCAN single point, 9 runs (cell with vacuum): from 16 s (60 atoms, 9 k-points) to 36 s (100 atoms, 9 k-points) on 16 vCPUs, summing to 4.4 min.", "r²SCAN single point, 6 runs: from 13 s (20 atoms, 48 k-points) to 50 s (60 atoms, 4 k-points, cell with vacuum) on 4 vCPUs (AMD EPYC), summing to 3.0 min.", "r²SCAN relaxation in a fixed cell, 6 runs (cell with vacuum): from 22 s (40 atoms, 9 k-points, 6 steps) to 54 s (100 atoms, 4 k-points, 5 steps) on 16 vCPUs, summing to 3.5 min.", "r²SCAN single point with band energies, 3 runs (cell with vacuum): from 52 s (60 atoms, 16 k-points, bands at 24 k-points) to 1.9 min (100 atoms, 9 k-points, bands at 16 k-points) on 16 vCPUs, summing to 3.9 min.", "r²SCAN single point with band energies (20 atoms, 32 k-points, bands at 1 k-point): 12 s on 4 vCPUs (AMD EPYC).", "HSE06 single point with band energies (20 atoms, 32 k-points, bands at 1 k-point): 22 s on 16 vCPUs (AMD EPYC).", "HSE06 single point, 3 runs (cell with vacuum): from 5.2 min (40 atoms, 9 k-points) to 15 min (60 atoms, 4 k-points) on 16 vCPUs (AMD EPYC), summing to 28 min.", "Together these used 15 vCPU-hours.", "These runs were for 3 cuts of its faces together."]}}